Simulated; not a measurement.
{"formula": "Ho2O2S", "space_group": "P-3m1", "property": "surface energy and band edges", "of": {"face": "(0 0 0 1)", "termination": "O, with Ho at 0.57 Å beneath it as cut"}, "method": {"name": "r²SCAN on a slab, with HSE06 for the band edges that are marked so", "program": "our DFT code", "known_error": "In our tests on ten faces, ionisation energies were on average 0.4 eV off in HSE06 and 0.8 in r²SCAN, and up to 1.1 and 1.7 too low (MgO), and seven faces' affinities 0.3 and 0.4 eV off on average, and up to 0.9 and 1.2; the surface energy is untested."}, "notes": ["The cut breaks 16.3 Ho–O (2.26 Å) bonds per nm², for the two new faces together.", "The band edges leave out the 4f levels of Ho, which may really lie in the gap and set the ionisation energy or the affinity.", "The slab is bare and stoichiometric. A learned potential (PET-OMat) chose its cut and starting positions, from which r²SCAN relaxed it, with its middle held. A reconstruction may have been missed.", "The remaining notes are on the crystal's structure and ground state.", "Ho is calculated as trivalent, with its 4f electrons held in the core, so their moment and levels are left out. Its PAW file is pslibrary's, regenerated with an added f projector that was set by agreement with VASP.", "The gap in r²SCAN is usually too narrow, but the 4f levels that are left out, above all Pr's and Tb's, can really lie inside a wide gap, and make the real one narrower still."], "caution": "The crystal's structure or ground state is in some doubt; see the notes after the results.", "values": {"surface_energy_J_per_m2": 1.14, "ionisation_energy_eV": 5.57, "electron_affinity_eV": 2.16, "ionisation_energy_hse06_eV": 5.95, "electron_affinity_hse06_eV": 1.83, "gap_at_face_eV": 3.41, "tensile_surface_stress_averaged_over_directions_N_per_m": 4.6, "outer_atoms_move_out_from_slab_middle_A": {"O": 0.01}}, "structure": {"cell": {"a": 3.761, "c": 6.551}, "sites": [["Ho", "2d", "1/3", "2/3", 0.2834], ["O", "2d", "1/3", "2/3", 0.6289], ["S", "1a", 0, 0, 0]], "relaxed_in": "r²SCAN", "starting_structure": "a calculated one from the Materials Project", "slab": {"atoms": 15, "thickness_A": 19.7, "surface_cell": {"a": 3.76, "b": 3.76, "gamma": 120.0}}}, "ground_state": {"method": "r²SCAN", "program": "our DFT code", "energy_above_hull_meV_per_atom": 0, "magnetic_order_without_4f_moments": "none"}, "notes_on_the_results": {"notes": ["The remaining notes are on the crystal's structure and ground state.", "Learned potentials relaxed some other structures of this formula and put them higher, and DFT didn't calculate them, so one may still be lower."]}, "run_times": {"this_property": ["The learned potential PET-OMat, first guess at the structure, which DFT may not use (5 atoms): 8 s on 4 vCPUs (AMD EPYC).", "The learned potential PET-OMat, screening and relaxations of candidate slabs, 3 runs (at most 128 atoms): from 16 s (1 face) to 3.4 min (12 faces) on 16 vCPUs (AMD EPYC), summing to 4.4 min.", "Our DFT code, r²SCAN relaxation in a fixed cell, 4 runs (cell with vacuum): from 15 s (25 atoms, 15 k-points, 5 steps) to 32 s (70 atoms, 9 k-points, 4 steps) on 16 vCPUs (AMD EPYC), summing to 98 s.", "Our DFT code, r²SCAN relaxation in a fixed cell, 2 runs (25 k-points, cell with vacuum): 8 s (10 atoms, 3 steps) and 12 s (15 atoms, 2 steps) on 4 vCPUs (AMD EPYC).", "Our DFT code, r²SCAN single point, 8 runs: from 5 s (5 atoms, 144 k-points) to 35 s (25 atoms, 18 k-points, cell with vacuum) on 4 vCPUs (AMD EPYC), summing to 1.7 min.", "Our DFT code, r²SCAN single point, 4 runs (cell with vacuum): from 14 s (50 atoms, 4 k-points) to 25 s (70 atoms, 9 k-points) on 16 vCPUs (AMD EPYC), summing to 78 s.", "Our DFT code, r²SCAN single point with band energies, 2 runs (cell with vacuum): 43 s (35 atoms, 18 k-points, bands at 32 k-points) and 58 s (70 atoms, 9 k-points, bands at 20 k-points) on 16 vCPUs (AMD EPYC).", "Our DFT code, r²SCAN single point with band energies, 3 runs: from 5 s (5 atoms, 75 k-points, bands at 1 k-point) to 15 s (15 atoms, 36 k-points, bands at 16 k-points, cell with vacuum) on 4 vCPUs (AMD EPYC), summing to 25 s.", "Our DFT code, HSE06 single point with band energies (5 atoms, 75 k-points, bands at 3 k-points): 19 s on 16 vCPUs (AMD EPYC).", "Our DFT code, HSE06 single point, 3 runs (cell with vacuum): from 17 s (10 atoms, 16 k-points) to 20 min (50 atoms, 4 k-points) on 16 vCPUs (AMD EPYC), summing to 24 min.", "Together these used 9.1 vCPU-hours.", "These runs were for 3 cuts of its faces together."]}}